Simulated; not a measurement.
{"formula": "BaSrMgSe3", "space_group": "Pnma", "property": "relaxed structure and formation energy", "method": {"name": "r²SCAN+rVV10", "program": "dft"}, "notes": ["A learned potential took the relaxation's first steps, and DFT finished it. No distortion of lower symmetry was looked for, except any that an order of spins or orbitals brings, so the crystal may be unstable against one.", "The hull is built from a list of measured and predicted phases of these elements, in the same method. Most of those were relaxed by a learned potential and then loosely by DFT, which in a few left the potential's cell as it was.", "A label such as Se1 counts that element's sites, in the structure's order.", "Our list of phases has no other structure of this formula, so none was compared.", "The gap in r²SCAN+rVV10 is typically 20 to 30% too narrow, by our tests."], "values": {"formation_energy_eV_per_atom": -2.06, "energy_above_hull_meV_per_atom": 30, "cohesive_energy_eV_per_atom": 4.41, "band_gap_eV": 2.56, "gap_is_direct": true, "least_direct_gap_eV": 2.56, "density_g_per_cm3": 4.63, "volume_Å3_per_atom": 29.08, "magnetic_order": "none", "dimensions_of_bonding": 3, "is_polar": false, "nearest_neighbours_Å": {"Mg–Se": 2.52, "Sr–Se": 3.21, "Ba–Se": 3.23}, "neighbours": {"Ba": "7 Se at 3.23 to 3.57 Å", "Sr": "7 Se at 3.21 to 3.31 Å", "Mg": "4 Se (1 at 2.52, 1 at 2.53 and 2 at 2.57 Å) [MgSe₄ tetrahedron, angles 101 to 114°]", "Se1": "2 Mg at 2.57 Å (114° apart), 1 Sr at 3.29 Å and 3 Ba (2 at 3.32 and 1 at 3.57 Å)", "Se2": "1 Mg at 2.53 Å, 4 Sr (2 at 3.21 and 2 at 3.22 Å) and 1 Ba at 3.31 Å", "Se3": "1 Mg at 2.52 Å, 3 Ba (2 at 3.23 and 1 at 3.26 Å) and 2 Sr at 3.31 Å"}, "shortest_distances_of_other_pairs_Å": {"Sr–Mg": 3.77, "Ba–Mg": 3.91}, "lowest_mixture_of_other_formulas": [{"formula": "Ba2MgSe3", "space_group": "Pnma", "share_of_atoms": 0.5, "formation_energy_eV_per_atom": -2.096, "structure_is_by_analogy": true}, {"formula": "SrSe", "space_group": "Fm-3m", "share_of_atoms": 0.333, "formation_energy_eV_per_atom": -2.388, "structure_is_from": "the Materials Project"}, {"formula": "MgSe", "space_group": "Fm-3m", "share_of_atoms": 0.167, "formation_energy_eV_per_atom": -1.473, "structure_is_from": "the Materials Project"}], "energy_above_that_mixture_meV_per_atom": 30}, "structure": {"cell": {"a": 9.061, "b": 4.327, "c": 17.798}, "sites": [["Ba", "4c", 0.233, 0.25, 0.0419], ["Sr", "4c", 0.0765, 0.25, 0.7816], ["Mg", "4c", 0.125, 0.25, 0.3656], ["Se", "4c", 0.013, 0.25, 0.5996], ["Se", "4c", 0.1841, 0.25, 0.2265], ["Se", "4c", 0.3813, 0.25, 0.4208]], "relaxed_in": "r²SCAN+rVV10", "before_relaxation": {"source": "a calculated one from the Open Quantum Materials Database", "space_group": "Pnma", "cell": {"a": 9.143, "b": 4.375, "c": 17.96}, "sites": [["Ba", "4c", 0.233, 0.25, 0.0416], ["Sr", "4c", 0.0775, 0.25, 0.7809], ["Mg", "4c", 0.1255, 0.25, 0.3656], ["Se", "4c", 0.0131, 0.25, 0.6], ["Se", "4c", 0.1828, 0.25, 0.2266], ["Se", "4c", 0.3812, 0.25, 0.4207]]}}, "notes_on_the_results": {"notes": ["Through its 7 Se, Ba shares edges with 6 Ba, 5 Sr and 3 Mg, and corners with 3 Sr and 4 Mg. Through its 7 Se, Sr shares faces with 2 Sr, edges with 5 Ba, 2 Sr and 4 Mg, and corners with 3 Ba and 4 Sr. Through its 4 Se, Mg shares edges with 3 Ba and 4 Sr, and corners with 4 Ba and 2 Mg (Mg–Se–Mg 114°).", "The formation energy is relative to bcc Ba, fcc Sr (ferromagnetic in r²SCAN+rVV10, unlike the real metal; the moments lower that metal by about 8 meV per Sr atom), hcp Mg and trigonal Se.", "No moments survive from a start with parallel spins.", "The band gap is direct, at Γ."], "on_the_method": {"known_error": "On compounds with a large volume per atom in our tests, it missed measured formation enthalpies by 0.06 eV per atom and volumes by 1.7% on average. Its competing phases and elements may have used any of our builds. Put on one zero, their energies agreed within 0.13 meV per atom in nine of ten, but about one magnetic run in fifty ended in another state."}}, "run_times": {"relaxation_and_ground_state": ["The learned potential PET-MAD, first guess at the structure, which DFT may not use (24 atoms): 12 s on 4 vCPUs (AMD EPYC).", "r²SCAN+rVV10 single point (24 atoms, 12 k-points, spin-polarised): 39 s on 4 vCPUs (AMD EPYC).", "r²SCAN+rVV10 single point (24 atoms, 72 k-points): 17 s on 16 vCPUs (AMD EPYC).", "r²SCAN+rVV10 relaxation (24 atoms, 12 k-points, 5 steps): 12 s on 16 vCPUs (AMD EPYC).", "r²SCAN+rVV10 single point with band energies, 3 runs (24 atoms, 12 k-points): from 9 s (bands at 10 k-points) to 18 s (bands at 32 k-points) on 16 vCPUs (AMD EPYC), summing to 37 s.", "Together these used 21 vCPU-minutes."]}}